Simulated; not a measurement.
{"formula": "Sc2Mn4Al3C3", "space_group": "C2/c", "property": "relaxed structure and formation energy", "method": {"name": "r²SCAN", "program": "dft", "known_error": "On magnetic metals in our tests, it missed measured formation enthalpies by 0.08 eV per atom and volumes by 2% on average. Its competing phases and elements may have used any of our builds. Put on one zero, their energies agreed within 0.13 meV per atom in nine of ten, but about one magnetic run in fifty ended in another state."}, "notes": ["A learned potential took the relaxation's first steps, and DFT finished it. No distortion of lower symmetry was looked for, except any that an order of spins or orbitals brings, so the crystal may be unstable against one.", "The hull is built from a list of measured and predicted phases of these elements, in the same method. Most of those were relaxed by a learned potential and then loosely by DFT, which in a few left the potential's cell as it was.", "In our tests the cohesive energies of 22 transition metals missed by 0.4 eV per atom on average, and a compound carries its elements' errors in proportion.", "The states at the Fermi level are averaged over about 0.1 eV.", "A label such as Mn1 counts that element's sites, in the structure's order.", "Our list of phases has no other structure of this formula, so none was compared.", "r²SCAN can give a metal moments that are too large, or that the real one lacks, and can choose the wrong order."], "caution": "Some of these results are doubtful; see the notes after them.", "structure": {"cell": {"a": 9.027, "b": 5.217, "c": 13.11, "beta": 103.46}, "sites": [["Sc", "8f", 0.0428, 0.0813, 0.8871], ["Mn", "8f", 0.1083, 0.4072, 0.075], ["Mn", "8f", 0.2298, 0.4209, 0.425], ["Al", "4e", 0, 0.4266, 0.25], ["Al", "8f", 0.2443, 0.1591, 0.2504], ["C", "4c", 0.25, 0.25, 0], ["C", "8f", 0.0882, 0.2648, 0.4998]], "relaxed_in": "r²SCAN", "before_relaxation": {"source": "a calculated one from the Open Quantum Materials Database", "space_group": "C2/c", "cell": {"a": 8.93, "b": 5.187, "c": 12.872, "beta": 103.57}, "sites": [["Sc", "8f", 0.0417, 0.0807, 0.8851], ["Mn", "8f", 0.1069, 0.4054, 0.0722], ["Mn", "8f", 0.2322, 0.42, 0.4277], ["Al", "4e", 0, 0.42, 0.25], ["Al", "8f", 0.2472, 0.1622, 0.2491], ["C", "4c", 0.25, 0.25, 0], ["C", "8f", 0.0882, 0.2656, 0.4998]]}}, "values": {"formation_energy_eV_per_atom": -0.404, "energy_above_hull_meV_per_atom": 11, "cohesive_energy_eV_per_atom": 4.95, "band_gap_eV": 0.0, "states_at_fermi_level_per_eV_per_atom": 0.37, "unenhanced_sommerfeld_coefficient_mJ_per_K2_per_mol_of_atoms": 0.87, "density_g_per_cm3": 4.72, "volume_Å3_per_atom": 12.51, "magnetic_order": "ferrimagnetic", "kind_of_order_is_decided_in_this_method": false, "net_moment_μB_per_formula_unit": 1.42, "dimensions_of_bonding": 3, "is_polar": false, "nearest_neighbours_Å": {"Mn–C": 1.96, "Sc–C": 2.27, "Al–Al": 2.61}, "neighbours": {"Sc": "3 C (1 at 2.27 and 2 at 2.31 Å), 8 Mn at 2.94 to 3.09 Å, 6 Al at 3.06 to 3.22 Å and 2 Sc at 3.34 and 3.50 Å", "Mn1 and Mn2": "3 C at 1.96 to 1.97 Å, 5 Mn at 2.62 to 3.05 Å, 3 Al at 2.67 to 2.71 Å and 4 Sc at 2.94 to 3.09 Å", "Al1 and Al2": "4 Al at 2.61 Å, 4 Mn at 2.67 to 2.71 Å and 4 Sc at 3.06 to 3.22 Å", "C1 and C2": "4 Mn at 1.96 to 1.97 Å and 2 Sc at 2.27 to 2.31 Å [CMn₄Sc₂ octahedron, angles 84 to 102°]"}, "lowest_mixture_of_other_formulas": [{"formula": "MnAl", "space_group": "P4/mmm", "share_of_atoms": 0.417, "formation_energy_eV_per_atom": -0.324, "structure_is_from": "the Materials Project"}, {"formula": "Sc3MnC4", "space_group": "Immm", "share_of_atoms": 0.333, "formation_energy_eV_per_atom": -0.554, "structure_is_by_analogy": true}, {"formula": "Sc2Al2C3", "space_group": "R-3m", "share_of_atoms": 0.146, "formation_energy_eV_per_atom": -0.597, "structure_is_from": "our own calculations"}, {"formula": "Mn4C", "space_group": "Pm-3m", "share_of_atoms": 0.104, "formation_energy_eV_per_atom": -0.076, "structure_is_from": "our own calculations"}], "energy_above_that_mixture_meV_per_atom": 11}, "notes_on_the_results": {"notes": ["Through its 3 C, Sc shares edges with 1 Sc and 2 Mn, and corners with 1 Sc (Sc–C–Sc 180°) and 8 Mn. Through its 3 C, each Mn shares edges with 1 Sc and 2 Mn, and corners with 4 Sc and 5 Mn (Mn–C–Mn 96 to 180°). That count leaves out Al.", "The formation energy is relative to hcp Sc (ferromagnetic in r²SCAN, unlike the real metal; the moments lower that metal by about 40 meV per Sc atom), antiferromagnetic δ-Mn (lower in r²SCAN than its usual form), fcc Al and graphite.", "The relaxed crystal is itself among the listed phases, one from OQMD.", "The magnetic order is undecided, since the runs disagree on how the lowest states rank.", "In its magnetic order, a distortion shifts atoms by up to 0.05 Å, which is averaged out in the structure that is given."]}, "run_times": {"relaxation_and_ground_state": ["The learned potential PET-OMat, first guess at the structure, which DFT may not use (24 atoms): 8 s on 4 vCPUs (Intel Xeon).", "r²SCAN single point (24 atoms, 36 k-points, spin-polarised): 38 s on 4 vCPUs (AMD EPYC).", "r²SCAN single point, 65 runs: from 10 s (24 atoms, 192 k-points, light settings) to 98 s (24 atoms, 192 k-points, spin-polarised, light settings) on 16 vCPUs, summing to 52 min.", "r²SCAN relaxation, 8 runs (24 atoms): from 19 s (144 k-points, 6 steps) to 3.0 min (144 k-points, spin-polarised, 12 steps) on 16 vCPUs (AMD EPYC), summing to 12 min.", "r²SCAN single point with band energies (24 atoms, 297 k-points, bands at 201 k-points, spin-polarised): 2.1 min on 16 vCPUs (AMD EPYC).", "Together these used 18 vCPU-hours."]}}